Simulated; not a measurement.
{"series": "Interstitial Li at the dislocations of AlN", "what_changes": "the dislocation", "about": "These values are gathered from the members' own records, and the series may have further members that aren't given here. A pair of members is compared in the methods that have both. The methods disagree on it if two put it in opposite orders, each by more than any stated margin, and it's otherwise too close to tell if one is within that margin. Signs are counted likewise. A percentage is null where the mean size is within the margin. Agreement between methods doesn't show that they're right.", "quantities": [{"quantity": "the binding energy at the best place found, with the Fermi level at mid-gap unless a note says otherwise, in eV (positive for attraction)", "methods_and_checks": ["Plane-wave PAW DFT, on periodic arrays of dislocations 1 to 4 nm apart. r²SCAN relaxed the structures, and the other methods are single points. This kind of calculation missed its small check against measurements. In Si, r²SCAN binds neutral O 44% and neutral B 90% more strongly than measured, and neutral Au 53% more weakly, though measurements average over sites. A weaker check of sites, mostly against images of nitride alloys, passed with 9 of 10: in eight cases in GaN, AlN and diamond (four from one experiment) r²SCAN puts the solute on the observed side of the core, as its size alone would, and in GaN it picks the dislocation that gathers more Al, but not the one that gathers more Mg. Binding energies in other hosts, and the charge levels, are unchecked."], "members": [{"member": "perfect basal screw dislocation (shuffle set)", "note": "Its charge is +1 at the core and +1 in the perfect crystal.", "r²SCAN": 0.24, "HSE06": 0.23, "dielectric-dependent r²SCAN hybrid": 0.25}, {"member": "threading edge (a-type) dislocation (4 ring)", "note": "Its charge is +1 at the core and +1 in the perfect crystal. Its record lists doubts.", "r²SCAN": 1.57, "dielectric-dependent r²SCAN hybrid": 1.64}, {"member": "threading screw (c-type) dislocation", "note": "Its charge is +1 at the core and +1 in the perfect crystal. Its record lists doubts.", "r²SCAN": 2.72, "HSE06": 2.78, "dielectric-dependent r²SCAN hybrid": 2.93}, {"member": "threading mixed (a+c) dislocation", "note": "Its charge is 0 at the core and +1 in the perfect crystal. Its record lists doubts."}]}]}